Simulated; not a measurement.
{"material": "A free film of tetragonal (P4₂/nmc) ZrO2 with (001) faces, 8 layers of cations thick, at its crystal's own lattice, bare", "series": ["A free film of tetragonal (P4₂/nmc) ZrO2 with (001) faces, at its crystal's own lattice, bare. What changes is the thickness.", "A free film of a compound in the phase tetragonal (P4₂/nmc) with (001) faces, 8 layers of cations thick, at its crystal's own lattice, bare. What changes is the compound.", "A free film of ZrO2 with faces that come from the fluorite cube's {100}, 8 layers of cations thick, at its crystal's own lattice, bare. What changes is the phase and its face.", "A free film of tetragonal (P4₂/nmc) ZrO2 with (001) faces, 8 layers of cations thick, bare. What changes is the strain.", "A free film of tetragonal (P4₂/nmc) ZrO2 with (001) faces, 8 layers of cations thick, at its crystal's own lattice, with both faces ended alike. What changes is the ending."], "method": "Plane-wave PAW DFT in VASP 6.6.1, with static nuclei and a 600 eV cutoff, on a neutral periodic film of Zr16O32 with 14 Å of vacuum and a dipole correction. It was cut from the crystal's r²SCAN+rVV10 structure (indexed on a cell of 3.595, 3.595 and 5.204 Å at 90.0°, 90.0° and 90.0°), with a face of 5.084 × 5.084 Å at 90.0°. Energies are on a 2×2 k-mesh that is shifted off Γ. Levels are on a 2×2 one with Γ, which can miss a band's edge, and so are HSE06's energies, as differences from r²SCAN+rVV10's. One-shot HSE06 is HSE06's energy and levels on r²SCAN+rVV10's orbitals, without self-consistency. There is no vibrational energy, substrate or electrode. The learned potential PET-MAD, with an electrostatic term of ours, relaxed 153 arrangements of a face on 1 cut between the layers of cations, with the inside held, and then 14 whole films. It also relaxed 1 start made from the forms that like films take at another thickness or strain, in a smaller cell or in a like compound. With steps from PET-MAD, r²SCAN+rVV10 relaxed 1 structure. No larger cell was searched, and no other phase unless this film or a like one fell into it. Every atom was free, with no symmetry. The other functionals' values are single points on that structure and on its crystal's. By our own marks, a film keeps its phase if at most a twentieth of its middle layers' bonds break, as few are new, and as vectors they lie within 0.3 Å of the crystal's on average, and keep 40% of the differences between their lengths. A bond that moves by over 1.2 Å counts as broken.", "known_errors": ["r²SCAN+rVV10's bare surface energies, as means over Wulff shapes, against 17 measured on oxides, nearly all by calorimetry on powders: 28% off on average (our mark is 25%), and 7 are too large in size; the changes between them are 79% off (mark 50%), and 37 of 49 go the right way. This missed our marks. The measurements disagree too: monoclinic ZrO2 has 3.45 J/m² by its heat of solution (Radha et al., 2009), and 1.93 by that of adsorbing water (Drazin and Castro, 2015).", "r²SCAN+rVV10's shifts of the outer atoms, against 18 from diffraction on TiO2, Al2O3, MgO and ZnO: 64% off on average (our mark is 40%), and 12 are too large in size; 16 of 18 have the right sign. This missed our marks.", "The crystals' ionisation energies in HSE06, one-shot or self-consistent, against 9 from photoemission on oxides and GaN: 7% off on average (our mark is 10%), and 3 are too large in size; the changes between them are 71% off (mark 50%), and 24 of 27 go the right way. This missed our marks.", "A search with twice the effort, from another seed, found a lower form, by over 0.02 J/m², in 0 of 40 bare films that keep their phase. The largest gain was 0.00 J/m², or 0% of their mean surface energy.", "The records give the forms so found, but a film with no such start may have missed as much.", "In PBEsol, Quantum ESPRESSO's energies for each area differ from VASP's by 1.1% on average, in 82 of our bare films.", "On average over the 319 of our bare ZrO2 films that had both, one-shot HSE06 differs from self-consistent HSE06 by 0.2% in the energy for each area, +0.05 eV (+0.6%) in the ionisation energy and +0.12 eV (+2.4%) in the gap."], "thickness_at_the_crystal's_density_nm": 2.08, "r²SCAN+rVV10_phase": "Of the 80 bonds that its middle has as cut, it has broken 0, and it has made 0 new. As vectors they lie 0.03 Å from the crystal's, and have 111% of the differences between their lengths. The coordination there is 6.4. So it keeps its phase.", "energies": {"about": "The film's energy over that of its crystal, for the area of its two faces, so it's their mean.", "surface_energy_J_per_m2": {"r²SCAN+rVV10": 1.651, "r²SCAN": 1.386, "PBEsol": 1.355, "LDA": 1.664, "one-shot HSE06": 1.27, "HSE06": 1.274, "spread_as_percent_of_the_main_value": 24}, "the_compound's_usual_phase": "monoclinic (P2₁/c)", "the_film's_energy_over_that_phase's_crystal_meV_per_cation": {"r²SCAN+rVV10": 393.8, "r²SCAN": 359.2, "PBEsol": 351.8, "LDA": 390.3, "one-shot HSE06": 352.8, "HSE06": 352.3}, "its_own_crystal's_part_of_that_meV_per_cation": {"r²SCAN+rVV10": 60.9, "r²SCAN": 79.8, "PBEsol": 78.7, "LDA": 54.7, "one-shot HSE06": 96.6, "HSE06": 95.3}}, "r²SCAN+rVV10_stress": {"about": "The film's stress beyond its crystal's, as the mean of its two faces. It's positive where a face would shrink, and x is along the cell's first axis.", "surface_stress_N_per_m": {"xx": 1.92, "yy": 1.92, "xy": -5.86}}, "levels_eV": {"the_top's_vacuum_over_the_bottom's": {"r²SCAN+rVV10": 0.0, "r²SCAN": 0.0, "PBEsol": 0.0, "LDA": 0.0, "HSE06": 0.0}, "about_the_edges": "Against the vacuum beside each face. The film's own edges are its last filled and first empty levels, wherever in the film they lie. The crystal's edges are those of the bulk, placed by the mean potential at the middle layers' cations, so they leave out surface states and confinement.", "the_film's_own_edges": {"r²SCAN+rVV10": {"top": {"ionisation_energy": 7.6, "electron_affinity": 3.69}, "bottom": {"ionisation_energy": 7.6, "electron_affinity": 3.69}, "gap": 3.91}, "one-shot HSE06": {"top": {"ionisation_energy": 8.37, "electron_affinity": 3.24}, "bottom": {"ionisation_energy": 8.37, "electron_affinity": 3.24}, "gap": 5.13}, "HSE06": {"top": {"ionisation_energy": 8.33, "electron_affinity": 3.32}, "bottom": {"ionisation_energy": 8.33, "electron_affinity": 3.32}, "gap": 5.01}}, "the_crystal's_edges": {"r²SCAN+rVV10": {"top": {"ionisation_energy": 8.15, "electron_affinity": 3.57}, "bottom": {"ionisation_energy": 8.15, "electron_affinity": 3.57}, "gap": 4.58}, "one-shot HSE06": {"top": {"ionisation_energy": 8.87, "electron_affinity": 3.07}, "bottom": {"ionisation_energy": 8.87, "electron_affinity": 3.07}, "gap": 5.8}, "HSE06": {"top": {"ionisation_energy": 8.89, "electron_affinity": 3.18}, "bottom": {"ionisation_energy": 8.89, "electron_affinity": 3.18}, "gap": 5.71}}}, "r²SCAN+rVV10_structure": {"about": "Coordinations are Hoppe's effective ones, with their weighted bond lengths. An anion's charge is Bader's, with its hydrogens'. A face's anions are those down to 1.2 Å under its outer layer of cations.", "space_group_within_0.05_A": "Pmmn", "its_cut_leaves_two_like_faces": true, "the_crystal": {"coordination": 6.7, "bond_A": 2.156, "bader_charge_e": 2.69, "anions": ["8 O on 4 cations at 2.23 Å, -1.34 e"]}, "layers_of_cations_from_the_top": {"coordination": [4.6, 5.8, 6.3, 6.5, 6.5, 6.3, 5.8, 4.6], "bond_A": [2.055, 2.119, 2.142, 2.149, 2.149, 2.142, 2.119, 2.055]}, "spacings_between_them_A": [2.645, 2.622, 2.61, 2.607, 2.61, 2.622, 2.645], "their_changes_from_the_crystal's_percent": [1.7, 0.8, 0.3, 0.2, 0.3, 0.8, 1.7], "each_face's_anions_and_any_foreign_ones_inside": {"top": ["2 O on 2 cations at 2.03 Å", "2 O on 4 cations at 2.25 Å"], "bottom": ["2 O on 2 cations at 2.03 Å", "2 O on 4 cations at 2.25 Å"]}, "cell_A": [[5.084, 0.0, 0.0], [0.0, 5.084, 0.0], [0.0, 0.0, 34.2]], "fractional_positions": {"O": "0.2515 0.7485 0.7959; 0.7515 0.2485 0.7959; 0.2514 0.2484 0.7411; 0.7514 0.7484 0.7411; 0.2513 0.7485 0.7196; 0.7513 0.2485 0.7196; 0.2513 0.2489 0.6619; 0.7513 0.7489 0.6619; 0.2513 0.7489 0.6439; 0.7513 0.2489 0.6439; 0.2514 0.2484 0.5846; 0.7514 0.7484 0.5846; 0.2515 0.7483 0.5680; 0.7515 0.2483 0.5680; 0.2509 0.2484 0.5081; 0.7509 0.7484 0.5081; 0.2509 0.7484 0.4919; 0.7509 0.2484 0.4919; 0.2507 0.2486 0.4320; 0.7507 0.7486 0.4320; 0.2506 0.7486 0.4154; 0.7506 0.2486 0.4154; 0.7507 0.7486 0.3561; 0.2507 0.2486 0.3561; 0.7508 0.2487 0.3381; 0.2508 0.7487 0.3381; 0.7515 0.7483 0.2805; 0.2515 0.2483 0.2805; 0.2514 0.7484 0.2589; 0.7514 0.2484 0.2589; 0.7510 0.7488 0.2041; 0.2510 0.2488 0.2041", "Zr": "0.0014 0.9984 0.7684; 0.5014 0.4984 0.7684; 0.0011 0.4987 0.6911; 0.5011 0.9987 0.6911; 0.0010 0.9987 0.6144; 0.5010 0.4987 0.6144; 0.5011 0.9987 0.5381; 0.0011 0.4987 0.5381; 0.0009 0.9984 0.4619; 0.5009 0.4984 0.4619; 0.5007 0.9985 0.3856; 0.0007 0.4985 0.3856; 0.0009 0.9989 0.3089; 0.5009 0.4989 0.3089; 0.5009 0.9989 0.2316; 0.0009 0.4989 0.2316"}}, "run_times": ["a crystal's r²SCAN+rVV10 relaxation in VASP, with steps from PET-MAD, 2 runs (12 atoms): 274 to 305 s each on 16 vCPUs (AMD EPYC).", "a search of the faces with the learned potential PET-MAD, 2 runs (48 atoms): 147 to 295 s each on 16 vCPUs (AMD EPYC, Intel Xeon).", "a film's r²SCAN+rVV10 relaxation in VASP, with steps from PET-MAD (48 atoms): 805 s on 16 vCPUs (AMD EPYC).", "relaxations with the learned potential PET-MAD (48 atoms): 62 s on 8 vCPUs (AMD EPYC).", "a film's single points in VASP, in r²SCAN+rVV10, r²SCAN, PBEsol and the LDA, with Bader's charges by critic2 (48 atoms): 1,553 s on 16 vCPUs (AMD EPYC).", "a film's one-shot HSE06 single point in VASP, after one in r²SCAN+rVV10 (48 atoms): 485 s on 16 vCPUs (Intel Xeon).", "a film's HSE06 single point in VASP, after one in r²SCAN+rVV10 (48 atoms): 6,076 s on 32 vCPUs (AMD EPYC).", "a crystal's single points in VASP, in r²SCAN+rVV10, r²SCAN, PBEsol and the LDA, with Bader's charges by critic2 (12 atoms): 151 s on 8 vCPUs (AMD EPYC).", "a crystal's one-shot HSE06 single point in VASP, after one in r²SCAN+rVV10, 3 runs (12 atoms): 97 to 197 s each on 8 vCPUs (AMD EPYC).", "a crystal's HSE06 single point in VASP, after one in r²SCAN+rVV10 (12 atoms): 714 s on 16 vCPUs (AMD EPYC).", "a crystal's single points in VASP, in r²SCAN+rVV10, r²SCAN, PBEsol and the LDA, with Bader's charges by critic2, 2 runs (12 atoms): 155 to 179 s each on 16 vCPUs (AMD EPYC).", "a crystal's HSE06 single point in VASP, after one in r²SCAN+rVV10, 2 runs (12 atoms): 952 to 1,148 s each on 32 vCPUs (AMD EPYC)."]}